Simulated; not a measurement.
{"formula": "Ti2Co2Ni2GaAl", "space_group": "P-4m2", "property": "magnetic ground state among collinear orders", "method": {"name": "r²SCAN", "program": "dft", "known_error": "On metals of V to Ni other than oxides and halides in our tests, it told rightly whether a magnet has a net moment or is an antiferromagnet in 82 of 96, made strong magnets' net moments 14% too large on average, and gave moments to 13 of 22 that have no magnetic order. Its competing phases and elements may have used any of our builds. Put on one zero, their energies agreed within 0.13 meV per atom in nine of ten, but about one magnetic run in fifty ended in another state."}, "notes": ["The moments are spins alone, and a site's is that within a sphere whose radius is about 0.4 of its atom's shortest bond.", "A label such as Ti1 counts that element's sites, in the structure's order.", "The polarisation is averaged over about 0.1 eV.", "In our tests r²SCAN made most magnetic metals' net moments too large, a few by over half. A weak moment can be several times too large, and even a large one may not be real."], "caution": "Some of these results are doubtful; see the notes after them.", "values": {"magnetic_order": "ferromagnetic", "kind_of_order_is_decided_in_this_method": true, "net_moment_μB_per_formula_unit": 4.0, "magnetisation_T": 0.47, "site_moments_μB": {"Ti1": 0.06, "Ti2": 0.04, "Co": 1.4, "Ni": 0.63}, "spin_polarisation_at_fermi_level_percent": 94, "whole_band_gap_of_the_insulating_spin_eV": 0.65, "list_of_orders": [{"order": "parallel spins", "energy_meV_per_magnetic_atom": 0}, {"order": "spins opposed in all of the Co–Ni pairs at 2.91 Å, none at 2.93 Å, none at 2.95 Å, 1/3 of the Co–Co pairs at 4.14 Å and 1/3 at 5.85 Å (0.4 μB on Ni)", "energy_meV_per_magnetic_atom": 27}, {"order": "spins opposed in none of the Co–Ni pairs at 2.91 Å, 1/4 at 2.93 Å, none at 2.95 Å, 1/3 of the Co–Co pairs at 4.14 Å and 1/3 at 5.85 Å (0.4 μB on Ni)", "energy_meV_per_magnetic_atom": 28}]}, "structure": {"cell": {"a": 4.137, "c": 5.851}, "sites": [["Ti", "1a", 0, 0, 0], ["Ti", "1c", 0.5, 0.5, 0.5], ["Co", "2g", 0, 0.5, 0.2513], ["Ni", "2g", 0, 0.5, 0.7478], ["Ga", "1b", 0.5, 0.5, 0], ["Al", "1d", 0, 0, 0.5]], "relaxed_in": "r²SCAN", "starting_structure": "a calculated one from the Open Quantum Materials Database"}, "ground_state": {"method": "r²SCAN", "program": "dft", "energy_above_hull_meV_per_atom": 0}, "notes_on_the_results": {"notes": ["By their coarse meshes of k-points, the list's energies can be several meV off.", "This is the lowest state found from 14 collinear starts. The list's distances and energies, per Co or Ni atom, are from rougher runs with fewer k-points, on the structure relaxed from parallel spins. With the two compared states relaxed and with the full k-points, the best other state of short period (spins opposed in 2/3 of the Co–Co pairs at 4.14 Å and none at 5.85 Å) lies 29 meV per Co or Ni atom higher. An order that turns over less often, as with two layers up and two down, or unevenly, as with one spin in four, lies closer to parallel spins, at +22 meV per Co or Ni atom with the full k-points, but isn't counted as the best other state. At least one more order whose period is longer than the shortest in its direction lies closer too, and isn't counted either. The list leaves out further states, from +28 up.", "It is a half-metal, with its gap in the minority spin. The polarisation's average reaches an edge of that gap, so the polarisation isn't a half-metal's 100% in the other spin, and the crystal may only be near one."]}}